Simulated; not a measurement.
{"formula": "Tl2CaUSe4", "space_group": "P2/m", "property": "orbital make-up of the electronic states", "method": {"name": "r²SCAN+rVV10, with Löwdin's projections of the states", "program": "our DFT code", "known_error": "In our tests on 61 crystals, our DFT code and VASP agreed within 0.05 eV on a centre and 1 point on a share nine times in ten, but another choice of orbitals often changes a share by 10 to 60% of itself, and typically moves a centre by 0.1 eV, or by 0.3 for an early metal's d and 0.7 for a metal's p."}, "notes": ["Our DFT code projects the states on free atoms' orbitals, made orthogonal by Löwdin's method, and our own script averages over energy, so counts and shares are approximate.", "A shell's centre is the mean energy of the middle 80% of its filled states, over all its element's atoms, and its marks are the means around their 10% and 90% points. Its count includes its share of the bonds, so a formally empty shell has one too.", "Energies are from the valence-band top, and states are counted down to −12 eV, or −17 for Tl 6s, Tl 6p, U 6d and Se 4p. A shell may have gaps between its marks, so its centre is a mean and needn't be a level. Weight in a distant band can pull a mark far out, and the centre too.", "In reality the 5f states of U are much changed by spin–orbit coupling and by correlation, which are left out, so their figures are only a rough guide.", "The shares of the highest filled and the lowest empty state are means over any states that are degenerate with them. Those within 0.3 eV can differ, since a flatter band nearby can outweigh that state.", "The rest of the states lies in shells that aren't named, such as most elements' outer s, or in no orbital, as between the atoms. Most metals' empty p shells aren't projected on, so their neighbours' counts and shares take in part of that weight.", "The empty d shell of Ca is projected on for the shares, and not for the counts.", "The d shells of Ca and U are wide enough to take in part of the neighbours' states, so their weight in the filled states can be too high.", "These states are calculated without spin–orbit coupling, which would split Se 4p and Tl 6p, and could mix or swap the make-up of the band edges.", "The remaining notes are on the crystal's structure and ground state.", "A partly filled 5f shell has several states in r²SCAN, and a calculation can end in one that is up to 0.1 eV per atom above the lowest, with another gap and another ranking of the magnetic orders.", "The ground state's moments on uranium are the spins alone, without the orbital moments that spin–orbit coupling brings. The real moments on uranium, and their order, may be quite different, or they may vanish.", "r²SCAN puts the filled 5f levels of uranium too high and the empty ones too low, so the real gap may be much wider than r²SCAN's.", "The ground state's two gaps alone don't show whether spin–orbit coupling has inverted the bands.", "With spin–orbit coupling a gap in r²SCAN+rVV10 is usually too narrow, unless the bands are inverted, so it needn't be nearer the real one than the gap without.", "r²SCAN+rVV10 can choose the wrong magnetic order, or give one to a crystal that really has none."], "values": {"filled_shells": {"Tl 6s": {"electrons_per_atom": 1.9, "centre_eV": -4.91, "lower_mark_eV": -6.3, "upper_mark_eV": -1.4}, "Tl 6p": {"electrons_per_atom": 0.9, "centre_eV": null, "lower_mark_eV": null, "upper_mark_eV": -2.0}, "U 6d": {"electrons_per_atom": 2.4, "centre_eV": null, "lower_mark_eV": null, "upper_mark_eV": -1.8}, "U 5f": {"electrons_per_atom": 2.9, "centre_eV": -0.87, "lower_mark_eV": -2.3, "upper_mark_eV": -0.2}, "Se 4p": {"electrons_per_atom": 4.7, "centre_eV": -2.54, "lower_mark_eV": -4.2, "upper_mark_eV": -1.5}}, "shares_within_0.3_eV_of_the_valence_band_top_percent": {"U 5f": 82, "Se 4p": 12, "U 6d": 3, "Tl 6p": 1, "Ca 3d": 1, "the rest": 1}, "shares_within_0.3_eV_of_the_conduction_band_bottom_percent": {"U 5f": 77, "Se 4p": 11, "Tl 6p": 4, "Ca 3d": 4, "U 6d": 1, "Tl 6s": 1, "the rest": 2}, "shares_of_the_highest_filled_state_percent": {"U 5f": 81, "Se 4p": 19, "the rest": 1}, "shares_of_the_lowest_empty_state_percent": {"U 5f": 84, "Tl 6p": 5, "Se 4p": 5, "Ca 3d": 4, "the rest": 3}, "other_spins_edge_below_the_valence_band_top_eV": 0.33, "other_spins_edge_above_the_conduction_band_bottom_eV": 0.84, "top_and_bottom_have_opposite_spins": false}, "structure": {"cell": {"a": 7.223, "b": 4.245, "c": 8.016, "beta": 107.58}, "sites": [["Tl", "1a", 0, 0, 0], ["Tl", "1e", 0.5, 0.5, 0], ["Ca", "1f", 0, 0.5, 0.5], ["U", "1g", 0.5, 0, 0.5], ["Se", "2m", 0.2505, 0, 0.7067], ["Se", "2n", 0.2728, 0.5, 0.292]], "relaxed_in": "r²SCAN+rVV10", "starting_structure": "a calculated one from the Alexandria database"}, "ground_state": {"method": "r²SCAN+rVV10", "program": "our DFT code", "energy_above_hull_meV_per_atom": 8, "magnetic_order": "ferromagnetic"}, "notes_on_the_results": {"notes": ["Part of Tl 6p lies far down, among the s bands, which pull its lower mark down to −12.7 eV, and can pull its centre too, which comes out at −4.59 eV, so neither is given as a value.", "Part of U 6d lies far down, among the s bands, which pull its lower mark down to −12.8 eV, and can pull its centre too, which comes out at −4.29 eV, so neither is given as a value."]}, "run_times": {"this_property": ["Our DFT code, r²SCAN+rVV10 single point with density of states, 4 runs (8 atoms, 832-point k-mesh for the density of states, spin-polarised): from 80 s (140 k-points) to 7.7 min (360 k-points) on 16 vCPUs (Intel Xeon), summing to 17 min.", "Of these, the runs added for the analysis of the shells (methods run: r²SCAN+rVV10) used 2.2 vCPU-hours.", "Of these, the runs added for the analysis of the band edges (methods run: r²SCAN+rVV10) used 2.5 vCPU-hours.", "A calculation may also rest on runs that weren't added for it."]}}